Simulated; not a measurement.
{"material": "amorphous Hf₀.₆Zr₀.₄O₂ on 4H-SiC", "family": "amorphous insulators on GaN and silicon carbide", "design": {"channel": "4H-SiC", "host": "Hf", "guest": "Zr", "share": 0.4, "nitrogen": 0}, "what": "one periodic stack of amorphous Hf₀.₆Zr₀.₄O₂ and 4H-SiC(0001), with two interfaces", "formula": "Hf18Zr12C120H24O72Si120", "method": "Quenched from the melt with the learned potential PET-MAD, and partly relaxed in r²SCAN with the channel's inner planes held. The barriers use this stack's line-up, HSE06 edges for the channel, and dielectric-dependent PBE0 edges for the vibrating glass. The channel is two mirrored halves, whose backs are capped with hydrogen and face each other across a gap.", "check_against_measurements": {"summary": "Barriers for holes were compared with 18 photoemission values from three groups, mostly of simple oxides on GaN. A change of insulator within one group's values was 0.63 eV off, against 1.03 eV for predicting no change, but among the metal oxides alone it was hardly better than predicting no change. Barriers for electrons failed the same check (1.6 eV off, no better than no change), and oxynitrides, the interface's own dipole and the other properties are unchecked.", "properties": {"barrier for holes": {"bar": "missed, with an error in a change of 0.63 eV, where 0.5 was allowed and predicting no change gives 1.03", "least_change_taken_as_resolved": "0.65 eV"}}, "failed": {"barrier for electrons": "an error in a change of 1.63 eV, against a bar of 0.50 and 1.60 for predicting no change"}}, "known_limit": "Against 12 measured cases on GaN and SiC, ten of this method's conduction edges were within about 0.8 eV, as often high as low. MgO's was about 3 eV too low, and that of an oxide of Al and Ti 1.5 eV too high. So a change in the barrier for electrons between insulators was no better than predicting none.", "caveats": ["By our own rule, a cell is partly crystallised if its cations' strongest Bragg peak is over half a perfect crystal's. Glassy ones have 0.15 to 0.4 of it, and some lie between.", "The hybrid's gaps of these glasses can miss those of real films by about 2 eV either way. Silica's is 9.9 eV against a measured 8.9 (Afanas'ev and Stesmans, 2000), and MgO's barriers on GaN are 2.3 eV for holes and 0.1 for electrons, against a measured 1.2 and 2.8 (Supardan and colleagues, 2019)."], "against_photoemission": "This very pair wasn't compared. In the check's HfO₂ on 4H-SiC, the insulator's conduction edge over the channel's valence edge is 0.23 eV above one group's measured value, and the barrier for holes is 0.57 eV above one group's measured value. This design may miss by another amount.", "quench_ps": 13.8, "partly_crystallised": false, "strongest_bragg_peak_of_the_cations": 0.337, "barriers_ev": {"electrons": 0.477, "holes": 2.183}, "r2scan_gap_at_one_k_point_ev": 2.92, "largest_force_left_ev_angstrom": 0.046, "structure_from_learned_potential": {"lattice_angstrom": [[9.228, 5.328, 0.0], [-9.228, 5.328, 0.0], [0.0, 0.0, 43.813]], "sites_fractional": [["Si", 0.0032, 0.5013, 0.6251], ["Si", 0.1681, 0.8355, 0.626], ["Si", 0.0054, 0.0031, 0.6258], ["Si", 0.1705, 0.3361, 0.6259], ["Si", 0.3376, 0.67, 0.6264], ["Si", 0.3381, 0.1731, 0.6258], ["Si", 0.5086, 0.5045, 0.6252], ["Si", 0.6699, 0.8334, 0.6269], ["Si", 0.5015, 0.0011, 0.6256], ["Si", 0.6692, 0.3323, 0.6239], ["Si", 0.8359, 0.6695, 0.6248], ["Si", 0.8348, 0.1689, 0.626], ["C", 0.1704, 0.6693, 0.6116], ["C", 0.3344, 0.003, 0.6119], ["C", 0.1707, 0.1703, 0.6113], ["C", 0.3386, 0.5036, 0.6121], ["C", 0.5034, 0.8346, 0.6119], ["C", 0.5035, 0.3359, 0.6107], ["C", 0.6711, 0.6701, 0.6106], ["C", 0.8361, 0.0014, 0.6125], ["C", 0.6678, 0.1657, 0.6105], ["C", 0.8366, 0.5019, 0.6112], ["C", 0.0029, 0.8351, 0.6111], ["C", 0.003, 0.3349, 0.6113], ["Si", 0.1674, 0.6672, 0.5682], ["Si", 0.3332, 0.0005, 0.5684], ["Si", 0.1673, 0.1673, 0.5682], ["Si", 0.3342, 0.5008, 0.5685], ["Si", 0.5006, 0.8333, 0.5685], ["Si", 0.5002, 0.3335, 0.5678], ["Si", 0.6673, 0.6674, 0.5679], ["Si", 0.8335, 0.0, 0.5687], ["Si", 0.6666, 0.1661, 0.5678], ["Si", 0.8339, 0.5004, 0.5679], ["Si", 0.0005, 0.8337, 0.5681], ["Si", 0.0004, 0.3334, 0.5682], ["C", 0.1667, 0.5, 0.5538], ["C", 0.3333, 0.8333, 0.5538], ["C", 0.1667, 1.0, 0.5538], ["C", 0.3333, 0.3333, 0.5538], ["C", 0.5, 0.6667, 0.5538], ["C", 0.5, 0.1667, 0.5538], ["C", 0.6667, 0.5, 0.5538], ["C", 0.8333, 0.8333, 0.5538], ["C", 0.6667, 1.0, 0.5538], ["C", 0.8333, 0.3333, 0.5538], ["C", 0.0, 0.6667, 0.5538], ["C", 0.0, 0.1667, 0.5538], ["Si", 0.1667, 0.5, 0.5105], ["Si", 0.3333, 0.8333, 0.5105], ["Si", 0.1667, 1.0, 0.5105], ["Si", 0.3333, 0.3333, 0.5105], ["Si", 0.5, 0.6667, 0.5105], ["Si", 0.5, 0.1667, 0.5105], ["Si", 0.6667, 0.5, 0.5105], ["Si", 0.8333, 0.8333, 0.5105], ["Si", 0.6667, 1.0, 0.5105], ["Si", 0.8333, 0.3333, 0.5105], ["Si", 0.0, 0.6667, 0.5105], ["Si", 0.0, 0.1667, 0.5105], ["C", 0.1667, 0.6667, 0.4961], ["C", 0.3333, 0.0, 0.4961], ["C", 0.1667, 0.1667, 0.4961], ["C", 0.3333, 0.5, 0.4961], ["C", 0.5, 0.8333, 0.4961], ["C", 0.5, 0.3333, 0.4961], ["C", 0.6667, 0.6667, 0.4961], ["C", 0.8333, 0.0, 0.4961], ["C", 0.6667, 0.1667, 0.4961], ["C", 0.8333, 0.5, 0.4961], ["C", 0.0, 0.8333, 0.4961], ["C", 0.0, 0.3333, 0.4961], ["Si", 0.1667, 0.6667, 0.4531], ["Si", 0.3333, 0.0, 0.4531], ["Si", 0.1667, 0.1667, 0.4531], ["Si", 0.3333, 0.5, 0.4531], ["Si", 0.5, 0.8333, 0.4531], ["Si", 0.5, 0.3333, 0.4531], ["Si", 0.6667, 0.6667, 0.4531], ["Si", 0.8333, 0.0, 0.4531], ["Si", 0.6667, 0.1667, 0.4531], ["Si", 0.8333, 0.5, 0.4531], ["Si", 0.0, 0.8333, 0.4531], ["Si", 0.0, 0.3333, 0.4531], ["C", 1.0, 0.5, 0.4388], ["C", 0.1667, 0.8333, 0.4388], ["C", 0.0, 0.0, 0.4388], ["C", 0.1667, 0.3333, 0.4388], ["C", 0.3333, 0.6667, 0.4388], ["C", 0.3333, 0.1667, 0.4388], ["C", 0.5, 0.5, 0.4388], ["C", 0.6667, 0.8333, 0.4388], ["C", 0.5, 1.0, 0.4388], ["C", 0.6667, 0.3333, 0.4388], ["C", 0.8333, 0.6667, 0.4388], ["C", 0.8333, 0.1667, 0.4388], ["Si", 1.0, 0.5, 0.3956], ["Si", 0.1667, 0.8333, 0.3956], ["Si", 0.0, 0.0, 0.3956], ["Si", 0.1667, 0.3333, 0.3956], ["Si", 0.3333, 0.6667, 0.3956], ["Si", 0.3333, 0.1667, 0.3956], ["Si", 0.5, 0.5, 0.3956], ["Si", 0.6667, 0.8333, 0.3956], ["Si", 0.5, 1.0, 0.3956], ["Si", 0.6667, 0.3333, 0.3956], ["Si", 0.8333, 0.6667, 0.3956], ["Si", 0.8333, 0.1667, 0.3956], ["C", 0.1667, 0.6667, 0.3812], ["C", 0.3333, 0.0, 0.3812], ["C", 0.1667, 0.1667, 0.3812], ["C", 0.3333, 0.5, 0.3812], ["C", 0.5, 0.8333, 0.3812], ["C", 0.5, 0.3333, 0.3812], ["C", 0.6667, 0.6667, 0.3812], ["C", 0.8333, 0.0, 0.3812], ["C", 0.6667, 0.1667, 0.3812], ["C", 0.8333, 0.5, 0.3812], ["C", 0.0, 0.8333, 0.3812], ["C", 0.0, 0.3333, 0.3812], ["H", 0.1667, 0.6667, 0.3568], ["H", 0.3333, 0.0, 0.3568], ["H", 0.1667, 0.1667, 0.3568], ["H", 0.3333, 0.5, 0.3568], ["H", 0.5, 0.8333, 0.3568], ["H", 0.5, 0.3333, 0.3568], ["H", 0.6667, 0.6667, 0.3568], ["H", 0.8333, 0.0, 0.3568], ["H", 0.6667, 0.1667, 0.3568], ["H", 0.8333, 0.5, 0.3568], ["H", 0.0, 0.8333, 0.3568], ["H", 0.0, 0.3333, 0.3568], ["Si", 0.9958, 0.499, 0.9982], ["Si", 0.1666, 0.8422, 0.9962], ["Si", 0.998, 1.0, 0.9993], ["Si", 0.1656, 0.3406, 0.0017], ["Si", 0.3367, 0.671, 1.0], ["Si", 0.3316, 0.169, 0.9985], ["Si", 0.4987, 0.4999, 0.9996], ["Si", 0.6659, 0.8339, 0.0013], ["Si", 0.4981, 0.0012, 0.001], ["Si", 0.6641, 0.3341, 0.0003], ["Si", 0.8316, 0.6665, 0.0014], ["Si", 0.8326, 0.1671, 0.9994], ["C", 0.1654, 0.67, 0.0111], ["C", 0.3315, 0.0027, 0.0138], ["C", 0.1639, 0.1691, 0.0131], ["C", 0.3346, 0.5033, 0.0149], ["C", 0.5006, 0.8352, 0.0152], ["C", 0.4975, 0.3338, 0.014], ["C", 0.6647, 0.6664, 0.0145], ["C", 0.8331, 0.001, 0.014], ["C", 0.6668, 0.1681, 0.0139], ["C", 0.8327, 0.5007, 0.0144], ["C", 0.9993, 0.8349, 0.0138], ["C", 0.9968, 0.3351, 0.0146], ["Si", 0.1662, 0.6676, 0.0561], ["Si", 0.3325, 0.0003, 0.0569], ["Si", 0.1661, 0.1667, 0.057], ["Si", 0.3338, 0.5007, 0.0577], ["Si", 0.5, 0.8334, 0.0578], ["Si", 0.4992, 0.3331, 0.0572], ["Si", 0.666, 0.6663, 0.0577], ["Si", 0.8336, 0.0004, 0.0574], ["Si", 0.6669, 0.1671, 0.0573], ["Si", 0.8337, 0.5001, 0.0574], ["Si", 0.0005, 0.8339, 0.0571], ["Si", 0.9991, 0.3338, 0.0575], ["C", 0.1667, 0.5, 0.0717], ["C", 0.3333, 0.8333, 0.0717], ["C", 0.1667, 1.0, 0.0717], ["C", 0.3333, 0.3333, 0.0717], ["C", 0.5, 0.6667, 0.0717], ["C", 0.5, 0.1667, 0.0717], ["C", 0.6667, 0.5, 0.0717], ["C", 0.8333, 0.8333, 0.0717], ["C", 0.6667, 1.0, 0.0717], ["C", 0.8333, 0.3333, 0.0717], ["C", 0.0, 0.6667, 0.0717], ["C", 0.0, 0.1667, 0.0717], ["Si", 0.1667, 0.5, 0.1149], ["Si", 0.3333, 0.8333, 0.1149], ["Si", 0.1667, 1.0, 0.1149], ["Si", 0.3333, 0.3333, 0.1149], ["Si", 0.5, 0.6667, 0.1149], ["Si", 0.5, 0.1667, 0.1149], ["Si", 0.6667, 0.5, 0.1149], ["Si", 0.8333, 0.8333, 0.1149], ["Si", 0.6667, 1.0, 0.1149], ["Si", 0.8333, 0.3333, 0.1149], ["Si", 0.0, 0.6667, 0.1149], ["Si", 0.0, 0.1667, 0.1149], ["C", 0.1667, 0.6667, 0.1293], ["C", 0.3333, 0.0, 0.1293], ["C", 0.1667, 0.1667, 0.1293], ["C", 0.3333, 0.5, 0.1293], ["C", 0.5, 0.8333, 0.1293], ["C", 0.5, 0.3333, 0.1293], ["C", 0.6667, 0.6667, 0.1293], ["C", 0.8333, 0.0, 0.1293], ["C", 0.6667, 0.1667, 0.1293], ["C", 0.8333, 0.5, 0.1293], ["C", 0.0, 0.8333, 0.1293], ["C", 0.0, 0.3333, 0.1293], ["Si", 0.1667, 0.6667, 0.1724], ["Si", 0.3333, 0.0, 0.1724], ["Si", 0.1667, 0.1667, 0.1724], ["Si", 0.3333, 0.5, 0.1724], ["Si", 0.5, 0.8333, 0.1724], ["Si", 0.5, 0.3333, 0.1724], ["Si", 0.6667, 0.6667, 0.1724], ["Si", 0.8333, 0.0, 0.1724], ["Si", 0.6667, 0.1667, 0.1724], ["Si", 0.8333, 0.5, 0.1724], ["Si", 0.0, 0.8333, 0.1724], ["Si", 0.0, 0.3333, 0.1724], ["C", 1.0, 0.5, 0.1866], ["C", 0.1667, 0.8333, 0.1866], ["C", 0.0, 0.0, 0.1866], ["C", 0.1667, 0.3333, 0.1866], ["C", 0.3333, 0.6667, 0.1866], ["C", 0.3333, 0.1667, 0.1866], ["C", 0.5, 0.5, 0.1866], ["C", 0.6667, 0.8333, 0.1866], ["C", 0.5, 1.0, 0.1866], ["C", 0.6667, 0.3333, 0.1866], ["C", 0.8333, 0.6667, 0.1866], ["C", 0.8333, 0.1667, 0.1866], ["Si", 1.0, 0.5, 0.2299], ["Si", 0.1667, 0.8333, 0.2299], ["Si", 0.0, 0.0, 0.2299], ["Si", 0.1667, 0.3333, 0.2299], ["Si", 0.3333, 0.6667, 0.2299], ["Si", 0.3333, 0.1667, 0.2299], ["Si", 0.5, 0.5, 0.2299], ["Si", 0.6667, 0.8333, 0.2299], ["Si", 0.5, 1.0, 0.2299], ["Si", 0.6667, 0.3333, 0.2299], ["Si", 0.8333, 0.6667, 0.2299], ["Si", 0.8333, 0.1667, 0.2299], ["C", 0.1667, 0.6667, 0.2443], ["C", 0.3333, 0.0, 0.2443], ["C", 0.1667, 0.1667, 0.2443], ["C", 0.3333, 0.5, 0.2443], ["C", 0.5, 0.8333, 0.2443], ["C", 0.5, 0.3333, 0.2443], ["C", 0.6667, 0.6667, 0.2443], ["C", 0.8333, 0.0, 0.2443], ["C", 0.6667, 0.1667, 0.2443], ["C", 0.8333, 0.5, 0.2443], ["C", 0.0, 0.8333, 0.2443], ["C", 0.0, 0.3333, 0.2443], ["H", 0.1667, 0.6667, 0.2687], ["H", 0.3333, 0.0, 0.2687], ["H", 0.1667, 0.1667, 0.2687], ["H", 0.3333, 0.5, 0.2687], ["H", 0.5, 0.8333, 0.2687], ["H", 0.5, 0.3333, 0.2687], ["H", 0.6667, 0.6667, 0.2687], ["H", 0.8333, 0.0, 0.2687], ["H", 0.6667, 0.1667, 0.2687], ["H", 0.8333, 0.5, 0.2687], ["H", 0.0, 0.8333, 0.2687], ["H", 0.0, 0.3333, 0.2687], ["O", 0.006, 0.5041, 0.6629], ["O", 0.668, 0.8163, 0.6642], ["O", 0.8019, 0.4816, 0.7071], ["Zr", 0.7124, 0.2176, 0.8818], ["Zr", 0.983, 0.6527, 0.6944], ["Hf", 0.71, 0.7131, 0.6968], ["O", 0.8168, 0.7962, 0.8481], ["O", 0.7217, 0.8468, 0.7301], ["O", 0.8483, 0.6685, 0.906], ["O", 0.1918, 0.2739, 0.7804], ["O", 0.9951, 0.6233, 0.8426], ["O", 0.6045, 0.8448, 0.7924], ["O", 0.3304, 0.146, 0.8949], ["O", 0.3785, 0.4502, 0.8877], ["O", 0.7807, 0.3052, 0.8346], ["O", 0.169, 0.8635, 0.896], ["Zr", 0.536, 0.3592, 0.6923], ["Hf", 0.1475, 0.2778, 0.8747], ["O", 0.9742, 0.4789, 0.9604], ["O", 0.3604, 0.6771, 0.9626], ["O", 0.4209, 0.0081, 0.8178], ["Hf", 0.4841, 0.3485, 0.8715], ["O", 0.8227, 0.6618, 0.9634], ["Hf", 0.318, 0.9895, 0.8644], ["O", 0.8728, 0.3757, 0.9085], ["Hf", 0.6731, 0.9783, 0.755], ["Zr", 0.1689, 0.0724, 0.6964], ["O", 0.4504, 0.2494, 0.7791], ["Hf", 0.185, 0.4921, 0.6933], ["O", 0.9985, 0.382, 0.7148], ["Zr", 0.9266, 0.895, 0.7572], ["O", 0.5322, 0.5098, 0.6624], ["O", 0.3181, 0.1675, 0.9616], ["O", 0.1668, 0.373, 0.9644], ["Hf", 0.4435, 0.1055, 0.7452], ["O", 0.4878, 0.5481, 0.7845], ["Zr", 0.7982, 0.485, 0.9334], ["O", 0.5233, 0.185, 0.8567], ["O", 0.9976, 0.397, 0.783], ["Zr", 0.8331, 0.9762, 0.8686], ["O", 0.5646, 0.5267, 0.7201], ["O", 0.5703, 0.0428, 0.9039], ["Hf", 0.184, 0.0361, 0.9295], ["O", 0.8387, 0.6752, 0.6626], ["O", 0.332, 0.6726, 0.6648], ["Hf", 0.9841, 0.7726, 0.8685], ["Hf", 0.9849, 0.4476, 0.8249], ["O", 0.0255, 0.0089, 0.6625], ["O", 0.2921, 0.2538, 0.8437], ["Hf", 0.9932, 0.3045, 0.9321], ["O", 0.2686, 0.9698, 0.7171], ["O", 0.665, 0.3444, 0.9633], ["O", 0.487, 0.9882, 0.6626], ["O", 0.1514, 0.4441, 0.8463], ["Hf", 0.5146, 0.8853, 0.8269], ["O", 0.6657, 0.3234, 0.661], ["O", 0.6444, 0.3724, 0.899], ["O", 0.1726, 0.6704, 0.711], ["O", 0.3375, 0.8025, 0.8576], ["O", 0.6828, 0.0229, 0.8503], ["O", 0.8459, 0.1674, 0.9618], ["O", 0.0562, 0.1076, 0.7262], ["O", 0.8281, 0.1797, 0.6626], ["Zr", 0.3398, 0.5051, 0.9356], ["Hf", 0.3225, 0.6156, 0.8703], ["O", 0.9126, 0.1871, 0.8892], ["O", 0.8008, 0.1558, 0.7306], ["O", 0.1766, 0.3468, 0.6632], ["Hf", 0.1487, 0.1161, 0.8117], ["O", 0.6, 0.4487, 0.8323], ["O", 0.8054, 0.7298, 0.7846], ["O", 0.9917, 0.9868, 0.9608], ["Hf", 0.3821, 0.3937, 0.7564], ["Hf", 0.7967, 0.2845, 0.6965], ["O", 0.1145, 0.9759, 0.7786], ["O", 0.1644, 0.8312, 0.6641], ["O", 0.4985, 0.9902, 0.9642], ["O", 0.4792, 0.9278, 0.7326], ["O", 0.4965, 0.6881, 0.8425], ["Zr", 0.5431, 0.8854, 0.9332], ["O", 0.1415, 0.9505, 0.8419], ["O", 0.8876, 0.0557, 0.7744], ["O", 0.4899, 0.4996, 0.9618], ["Zr", 0.016, 0.2622, 0.7516], ["O", 0.4248, 0.6981, 0.9093], ["O", 0.2485, 0.4331, 0.7306], ["Zr", 0.8338, 0.8249, 0.9334], ["O", 0.1646, 0.8709, 0.9596], ["O", 0.6137, 0.1271, 0.7764], ["Hf", 0.6435, 0.6503, 0.8135], ["O", 0.0106, 0.1247, 0.8417], ["O", 0.6729, 0.8351, 0.9631], ["Hf", 0.5772, 0.2281, 0.8112], ["O", 0.9807, 0.9482, 0.8988], ["O", 0.1401, 0.2186, 0.9183], ["O", 0.5884, 0.214, 0.7147], ["O", 0.9306, 0.7933, 0.7157], ["O", 0.3644, 0.2401, 0.7226], ["Zr", 0.3502, 0.856, 0.6942], ["O", 0.1633, 0.465, 0.9044], ["O", 0.7124, 0.881, 0.907], ["O", 0.3465, 0.1917, 0.6639]]}, "structure_after_r2scan": {"lattice_angstrom": [[9.228, 5.328, 0.0], [-9.228, 5.328, 0.0], [0.0, 0.0, 43.813]], "sites_fractional": [["Si", 0.0, 0.499, 0.6252], ["Si", 0.1647, 0.8327, 0.6256], ["Si", 0.002, 0.0006, 0.6256], ["Si", 0.1674, 0.3336, 0.6261], ["Si", 0.3344, 0.6674, 0.6264], ["Si", 0.3349, 0.171, 0.6258], ["Si", 0.5064, 0.5031, 0.6254], ["Si", 0.6673, 0.8317, 0.6267], ["Si", 0.4987, 0.9989, 0.6257], ["Si", 0.6659, 0.3301, 0.6242], ["Si", 0.8329, 0.6673, 0.6246], ["Si", 0.832, 0.1669, 0.626], ["C", 0.1676, 0.6669, 0.6116], ["C", 0.3321, 0.0013, 0.6121], ["C", 0.1679, 0.1683, 0.6114], ["C", 0.336, 0.5013, 0.6125], ["C", 0.5007, 0.8327, 0.612], ["C", 0.501, 0.3343, 0.6109], ["C", 0.6685, 0.6683, 0.6105], ["C", 0.8337, 1.0, 0.6124], ["C", 0.6652, 0.164, 0.6107], ["C", 0.8335, 0.4996, 0.6113], ["C", 0.0, 0.8332, 0.611], ["C", 0.0006, 0.3331, 0.6115], ["Si", 0.167, 0.6667, 0.5683], ["Si", 0.3329, 0.0004, 0.5684], ["Si", 0.1669, 0.1671, 0.5682], ["Si", 0.3339, 0.5004, 0.5686], ["Si", 0.5001, 0.8329, 0.5685], ["Si", 0.4998, 0.3333, 0.5679], ["Si", 0.667, 0.6671, 0.5679], ["Si", 0.8331, 0.9998, 0.5687], ["Si", 0.6661, 0.1657, 0.568], ["Si", 0.8334, 0.4999, 0.568], ["Si", 0.0, 0.8333, 0.568], ["Si", 0.0001, 0.3331, 0.5683], ["C", 0.1667, 0.5, 0.5538], ["C", 0.3333, 0.8333, 0.5538], ["C", 0.1667, 1.0, 0.5538], ["C", 0.3333, 0.3333, 0.5538], ["C", 0.5, 0.6667, 0.5538], ["C", 0.5, 0.1667, 0.5538], ["C", 0.6667, 0.5, 0.5538], ["C", 0.8333, 0.8333, 0.5538], ["C", 0.6667, 1.0, 0.5538], ["C", 0.8333, 0.3333, 0.5538], ["C", 0.0, 0.6667, 0.5538], ["C", 0.0, 0.1667, 0.5538], ["Si", 0.1667, 0.5, 0.5105], ["Si", 0.3333, 0.8333, 0.5105], ["Si", 0.1667, 1.0, 0.5105], ["Si", 0.3333, 0.3333, 0.5105], ["Si", 0.5, 0.6667, 0.5105], ["Si", 0.5, 0.1667, 0.5105], ["Si", 0.6667, 0.5, 0.5105], ["Si", 0.8333, 0.8333, 0.5105], ["Si", 0.6667, 1.0, 0.5105], ["Si", 0.8333, 0.3333, 0.5105], ["Si", 0.0, 0.6667, 0.5105], ["Si", 0.0, 0.1667, 0.5105], ["C", 0.1667, 0.6667, 0.4961], ["C", 0.3333, 0.0, 0.4961], ["C", 0.1667, 0.1667, 0.4961], ["C", 0.3333, 0.5, 0.4961], ["C", 0.5, 0.8333, 0.4961], ["C", 0.5, 0.3333, 0.4961], ["C", 0.6667, 0.6667, 0.4961], ["C", 0.8333, 0.0, 0.4961], ["C", 0.6667, 0.1667, 0.4961], ["C", 0.8333, 0.5, 0.4961], ["C", 0.0, 0.8333, 0.4961], ["C", 0.0, 0.3333, 0.4961], ["Si", 0.1667, 0.6667, 0.4531], ["Si", 0.3333, 0.0, 0.4531], ["Si", 0.1667, 0.1667, 0.4531], ["Si", 0.3333, 0.5, 0.4531], ["Si", 0.5, 0.8333, 0.4531], ["Si", 0.5, 0.3333, 0.4531], ["Si", 0.6667, 0.6667, 0.4531], ["Si", 0.8333, 0.0, 0.4531], ["Si", 0.6667, 0.1667, 0.4531], ["Si", 0.8333, 0.5, 0.4531], ["Si", 0.0, 0.8333, 0.4531], ["Si", 0.0, 0.3333, 0.4531], ["C", 1.0, 0.5, 0.4388], ["C", 0.1667, 0.8333, 0.4388], ["C", 0.0, 0.0, 0.4388], ["C", 0.1667, 0.3333, 0.4388], ["C", 0.3333, 0.6667, 0.4388], ["C", 0.3333, 0.1667, 0.4388], ["C", 0.5, 0.5, 0.4388], ["C", 0.6667, 0.8333, 0.4388], ["C", 0.5, 1.0, 0.4388], ["C", 0.6667, 0.3333, 0.4388], ["C", 0.8333, 0.6667, 0.4388], ["C", 0.8333, 0.1667, 0.4388], ["Si", 1.0, 0.5, 0.3956], ["Si", 0.1667, 0.8333, 0.3956], ["Si", 0.0, 0.0, 0.3956], ["Si", 0.1667, 0.3333, 0.3956], ["Si", 0.3333, 0.6667, 0.3956], ["Si", 0.3333, 0.1667, 0.3956], ["Si", 0.5, 0.5, 0.3956], ["Si", 0.6667, 0.8333, 0.3956], ["Si", 0.5, 1.0, 0.3956], ["Si", 0.6667, 0.3333, 0.3956], ["Si", 0.8333, 0.6667, 0.3956], ["Si", 0.8333, 0.1667, 0.3956], ["C", 0.1667, 0.6667, 0.3812], ["C", 0.3333, 0.0, 0.3812], ["C", 0.1667, 0.1667, 0.3812], ["C", 0.3333, 0.5, 0.3812], ["C", 0.5, 0.8333, 0.3812], ["C", 0.5, 0.3333, 0.3812], ["C", 0.6667, 0.6667, 0.3812], ["C", 0.8333, 0.0, 0.3812], ["C", 0.6667, 0.1667, 0.3812], ["C", 0.8333, 0.5, 0.3812], ["C", 0.0, 0.8333, 0.3812], ["C", 0.0, 0.3333, 0.3812], ["H", 0.1667, 0.6667, 0.3568], ["H", 0.3333, 0.0, 0.3568], ["H", 0.1667, 0.1667, 0.3568], ["H", 0.3333, 0.5, 0.3568], ["H", 0.5, 0.8333, 0.3568], ["H", 0.5, 0.3333, 0.3568], ["H", 0.6667, 0.6667, 0.3568], ["H", 0.8333, 0.0, 0.3568], ["H", 0.6667, 0.1667, 0.3568], ["H", 0.8333, 0.5, 0.3568], ["H", 0.0, 0.8333, 0.3568], ["H", 0.0, 0.3333, 0.3568], ["Si", 0.996, 0.4964, 0.9983], ["Si", 0.1667, 0.8388, 0.9969], ["Si", 0.9974, 0.9965, 0.9994], ["Si", 0.1652, 0.337, 0.0017], ["Si", 0.3365, 0.6684, 0.9999], ["Si", 0.3316, 0.1663, 0.9988], ["Si", 0.499, 0.4976, 0.0], ["Si", 0.6664, 0.8315, 0.0013], ["Si", 0.4993, 0.9987, 0.0004], ["Si", 0.6641, 0.332, 0.0003], ["Si", 0.8315, 0.6636, 0.0014], ["Si", 0.8331, 0.1647, 0.9995], ["C", 0.1657, 0.6675, 0.0112], ["C", 0.3328, 0.0005, 0.0137], ["C", 0.1637, 0.1663, 0.0132], ["C", 0.3341, 0.5007, 0.0148], ["C", 0.5008, 0.833, 0.015], ["C", 0.4976, 0.3316, 0.0141], ["C", 0.6651, 0.6645, 0.0146], ["C", 0.8331, 0.9987, 0.0141], ["C", 0.6669, 0.1661, 0.0138], ["C", 0.8328, 0.4985, 0.0145], ["C", 0.9991, 0.8322, 0.014], ["C", 0.9973, 0.3328, 0.0146], ["Si", 0.1662, 0.667, 0.0562], ["Si", 0.333, 0.9999, 0.0569], ["Si", 0.1658, 0.1662, 0.057], ["Si", 0.3337, 0.5003, 0.0577], ["Si", 0.5, 0.8331, 0.0577], ["Si", 0.4992, 0.3327, 0.0572], ["Si", 0.666, 0.666, 0.0576], ["Si", 0.8335, 0.9999, 0.0574], ["Si", 0.6668, 0.1666, 0.0571], ["Si", 0.8336, 0.4996, 0.0574], ["Si", 0.0002, 0.8332, 0.0571], ["Si", 0.9991, 0.3333, 0.0575], ["C", 0.1667, 0.5, 0.0717], ["C", 0.3333, 0.8333, 0.0717], ["C", 0.1667, 1.0, 0.0717], ["C", 0.3333, 0.3333, 0.0717], ["C", 0.5, 0.6667, 0.0717], ["C", 0.5, 0.1667, 0.0717], ["C", 0.6667, 0.5, 0.0717], ["C", 0.8333, 0.8333, 0.0717], ["C", 0.6667, 1.0, 0.0717], ["C", 0.8333, 0.3333, 0.0717], ["C", 0.0, 0.6667, 0.0717], ["C", 0.0, 0.1667, 0.0717], ["Si", 0.1667, 0.5, 0.1149], ["Si", 0.3333, 0.8333, 0.1149], ["Si", 0.1667, 1.0, 0.1149], ["Si", 0.3333, 0.3333, 0.1149], ["Si", 0.5, 0.6667, 0.1149], ["Si", 0.5, 0.1667, 0.1149], ["Si", 0.6667, 0.5, 0.1149], ["Si", 0.8333, 0.8333, 0.1149], ["Si", 0.6667, 1.0, 0.1149], ["Si", 0.8333, 0.3333, 0.1149], ["Si", 0.0, 0.6667, 0.1149], ["Si", 0.0, 0.1667, 0.1149], ["C", 0.1667, 0.6667, 0.1293], ["C", 0.3333, 0.0, 0.1293], ["C", 0.1667, 0.1667, 0.1293], ["C", 0.3333, 0.5, 0.1293], ["C", 0.5, 0.8333, 0.1293], ["C", 0.5, 0.3333, 0.1293], ["C", 0.6667, 0.6667, 0.1293], ["C", 0.8333, 0.0, 0.1293], ["C", 0.6667, 0.1667, 0.1293], ["C", 0.8333, 0.5, 0.1293], ["C", 0.0, 0.8333, 0.1293], ["C", 0.0, 0.3333, 0.1293], ["Si", 0.1667, 0.6667, 0.1724], ["Si", 0.3333, 0.0, 0.1724], ["Si", 0.1667, 0.1667, 0.1724], ["Si", 0.3333, 0.5, 0.1724], ["Si", 0.5, 0.8333, 0.1724], ["Si", 0.5, 0.3333, 0.1724], ["Si", 0.6667, 0.6667, 0.1724], ["Si", 0.8333, 0.0, 0.1724], ["Si", 0.6667, 0.1667, 0.1724], ["Si", 0.8333, 0.5, 0.1724], ["Si", 0.0, 0.8333, 0.1724], ["Si", 0.0, 0.3333, 0.1724], ["C", 1.0, 0.5, 0.1866], ["C", 0.1667, 0.8333, 0.1866], ["C", 0.0, 0.0, 0.1866], ["C", 0.1667, 0.3333, 0.1866], ["C", 0.3333, 0.6667, 0.1866], ["C", 0.3333, 0.1667, 0.1866], ["C", 0.5, 0.5, 0.1866], ["C", 0.6667, 0.8333, 0.1866], ["C", 0.5, 1.0, 0.1866], ["C", 0.6667, 0.3333, 0.1866], ["C", 0.8333, 0.6667, 0.1866], ["C", 0.8333, 0.1667, 0.1866], ["Si", 1.0, 0.5, 0.2299], ["Si", 0.1667, 0.8333, 0.2299], ["Si", 0.0, 0.0, 0.2299], ["Si", 0.1667, 0.3333, 0.2299], ["Si", 0.3333, 0.6667, 0.2299], ["Si", 0.3333, 0.1667, 0.2299], ["Si", 0.5, 0.5, 0.2299], ["Si", 0.6667, 0.8333, 0.2299], ["Si", 0.5, 1.0, 0.2299], ["Si", 0.6667, 0.3333, 0.2299], ["Si", 0.8333, 0.6667, 0.2299], ["Si", 0.8333, 0.1667, 0.2299], ["C", 0.1667, 0.6667, 0.2443], ["C", 0.3333, 0.0, 0.2443], ["C", 0.1667, 0.1667, 0.2443], ["C", 0.3333, 0.5, 0.2443], ["C", 0.5, 0.8333, 0.2443], ["C", 0.5, 0.3333, 0.2443], ["C", 0.6667, 0.6667, 0.2443], ["C", 0.8333, 0.0, 0.2443], ["C", 0.6667, 0.1667, 0.2443], ["C", 0.8333, 0.5, 0.2443], ["C", 0.0, 0.8333, 0.2443], ["C", 0.0, 0.3333, 0.2443], ["H", 0.1667, 0.6667, 0.2687], ["H", 0.3333, 0.0, 0.2687], ["H", 0.1667, 0.1667, 0.2687], ["H", 0.3333, 0.5, 0.2687], ["H", 0.5, 0.8333, 0.2687], ["H", 0.5, 0.3333, 0.2687], ["H", 0.6667, 0.6667, 0.2687], ["H", 0.8333, 0.0, 0.2687], ["H", 0.6667, 0.1667, 0.2687], ["H", 0.8333, 0.5, 0.2687], ["H", 0.0, 0.8333, 0.2687], ["H", 0.0, 0.3333, 0.2687], ["O", 0.0008, 0.5005, 0.6631], ["O", 0.6641, 0.8143, 0.6638], ["O", 0.7956, 0.4741, 0.7074], ["Zr", 0.7094, 0.2016, 0.8816], ["Zr", 0.973, 0.6473, 0.6944], ["Hf", 0.6979, 0.7033, 0.6959], ["O", 0.8144, 0.7781, 0.8486], ["O", 0.7023, 0.834, 0.7293], ["O", 0.8478, 0.6572, 0.9061], ["O", 0.1746, 0.2591, 0.7809], ["O", 0.9894, 0.6063, 0.8434], ["O", 0.5792, 0.8312, 0.7901], ["O", 0.333, 0.1331, 0.8962], ["O", 0.3802, 0.4376, 0.8891], ["O", 0.7756, 0.287, 0.8355], ["O", 0.1683, 0.8483, 0.897], ["Zr", 0.5271, 0.3529, 0.6926], ["Hf", 0.146, 0.2606, 0.8739], ["O", 0.9751, 0.4751, 0.9605], ["O", 0.361, 0.6728, 0.9625], ["O", 0.422, 0.9925, 0.8197], ["Hf", 0.4832, 0.333, 0.8735], ["O", 0.8234, 0.656, 0.9636], ["Hf", 0.3218, 0.9722, 0.8665], ["O", 0.8697, 0.3578, 0.9089], ["Hf", 0.6541, 0.965, 0.7536], ["Zr", 0.161, 0.0736, 0.696], ["O", 0.4073, 0.211, 0.7834], ["Hf", 0.1735, 0.4854, 0.6935], ["O", 0.9875, 0.3691, 0.7146], ["Zr", 0.9083, 0.8834, 0.7574], ["O", 0.5306, 0.5093, 0.6628], ["O", 0.3177, 0.1637, 0.9618], ["O", 0.1664, 0.3657, 0.9642], ["Hf", 0.4275, 0.0945, 0.7452], ["O", 0.4803, 0.5249, 0.7861], ["Zr", 0.8031, 0.4764, 0.9336], ["O", 0.5206, 0.1716, 0.8574], ["O", 0.9858, 0.3845, 0.7835], ["Zr", 0.8347, 0.9624, 0.8677], ["O", 0.5561, 0.5174, 0.7204], ["O", 0.5564, 0.0216, 0.9017], ["Hf", 0.1849, 0.0278, 0.9305], ["O", 0.8336, 0.6704, 0.6624], ["O", 0.3249, 0.6674, 0.665], ["Hf", 0.986, 0.7612, 0.8688], ["Hf", 0.9789, 0.4309, 0.8258], ["O", 0.0186, 0.0029, 0.6625], ["O", 0.2965, 0.2439, 0.845], ["Hf", 0.9943, 0.2917, 0.9315], ["O", 0.254, 0.9642, 0.716], ["O", 0.6652, 0.3408, 0.9633], ["O", 0.4816, 0.985, 0.6629], ["O", 0.1462, 0.4259, 0.8467], ["Hf", 0.51, 0.8657, 0.8276], ["O", 0.6582, 0.3184, 0.6614], ["O", 0.6464, 0.3589, 0.8996], ["O", 0.162, 0.6633, 0.711], ["O", 0.33, 0.7797, 0.8576], ["O", 0.6834, 0.0043, 0.8497], ["O", 0.8472, 0.1633, 0.9621], ["O", 0.0461, 0.1016, 0.7266], ["O", 0.8236, 0.1755, 0.6627], ["Zr", 0.3405, 0.4978, 0.936], ["Hf", 0.32, 0.5972, 0.8706], ["O", 0.9127, 0.1729, 0.8882], ["O", 0.7852, 0.1463, 0.7303], ["O", 0.1709, 0.3412, 0.6637], ["Hf", 0.1653, 0.1064, 0.8109], ["O", 0.5985, 0.4297, 0.8326], ["O", 0.7906, 0.7183, 0.7847], ["O", 0.9901, 0.9801, 0.9608], ["Hf", 0.3617, 0.3807, 0.757], ["Hf", 0.7849, 0.2752, 0.6964], ["O", 0.0963, 0.9578, 0.7785], ["O", 0.158, 0.8253, 0.6637], ["O", 0.5029, 0.9857, 0.9637], ["O", 0.4609, 0.9198, 0.732], ["O", 0.4962, 0.6701, 0.8427], ["Zr", 0.5409, 0.8735, 0.9331], ["O", 0.1492, 0.9372, 0.8425], ["O", 0.8643, 0.041, 0.7734], ["O", 0.491, 0.4961, 0.9623], ["Zr", 0.9972, 0.2473, 0.7517], ["O", 0.4248, 0.6864, 0.909], ["O", 0.2412, 0.4323, 0.7311], ["Zr", 0.8337, 0.816, 0.9334], ["O", 0.1652, 0.8654, 0.9602], ["O", 0.599, 0.1225, 0.7751], ["Hf", 0.6362, 0.6256, 0.8151], ["O", 0.0172, 0.1049, 0.841], ["O", 0.674, 0.8304, 0.9631], ["Hf", 0.5654, 0.2123, 0.8118], ["O", 0.9809, 0.9351, 0.8988], ["O", 0.1377, 0.2054, 0.918], ["O", 0.5769, 0.2094, 0.7154], ["O", 0.9118, 0.7803, 0.7162], ["O", 0.3553, 0.2346, 0.724], ["Zr", 0.3371, 0.8491, 0.6928], ["O", 0.1636, 0.4538, 0.9048], ["O", 0.7127, 0.8717, 0.9067], ["O", 0.3408, 0.1896, 0.6641]]}, "definitions": "The barrier for holes is the channel's valence edge less the insulator's, and that for electrons is the insulator's conduction edge less the channel's. By our own rule, the glass's valence edge passes over one filled level for every 20 anions, which in oxides usually puts it 0.2 to 0.7 eV under the highest, and with nitrogen can put it further. Its conduction edge passes over up to as many empty levels that are spread over fewer than ten atoms.", "run_times": ["r²SCAN and HSE06 on the channel's crystal (8 atoms): 8 s on 16 vCPUs (Intel Xeon).", "melt, quench and vibrations of the glass with PET-MAD, 6 runs (99 atoms): 1,323 to 3,395 s each on 4 vCPUs (AMD EPYC, Intel Xeon).", "r²SCAN relaxation of the glass in the DFT code, 6 runs (99 atoms): 97 to 280 s each on 16 vCPUs (AMD EPYC, Intel Xeon).", "levels of the glass in the DFT code, once with HSE06 and twice with dielectric-dependent PBE0, 6 runs (99 atoms): 339 to 911 s each on 16 vCPUs (AMD EPYC, Intel Xeon).", "melt and quench of the insulator on the channel with PET-MAD, 10 runs (270 atoms): 706 to 2,338 s each on 16 vCPUs (AMD EPYC, Intel Xeon).", "r²SCAN relaxation of the stack in the DFT code, 10 runs (366 atoms): 215 to 580 s each on 16 vCPUs (AMD EPYC, Intel Xeon)."]}